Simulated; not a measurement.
{"formula": "Zr2O(PO4)2", "space_group": "Cmce", "property": "elastic stiffness", "method": {"name": "r²SCAN, from the stresses under strains of about 1% with the atoms relaxed, at 0 K", "program": "dft", "known_error": "In our tests of r²SCAN on semiconductors and insulators without moments, the bulk modulus was typically 6% from the measured one (167 crystals), and the shear modulus 4%, mostly too high (57)."}, "notes": ["The constants are the independent ones, in Voigt's notation, with x along a and y in the plane of a and b.", "The first three moduli are a polycrystal's, as Hill's means of Reuss's and Voigt's bounds, and they give the sound speeds and the Debye temperature. The hydrostatic bulk modulus is a single crystal's, in the limit of zero pressure. The minimum conductivity is Cahill's estimate of what vibrations alone would carry in the same solid fully disordered, at high temperature, and isn't the crystal's.", "An elastically stable crystal can still have unstable vibrations.", "The remaining notes are on the crystal's structure and ground state.", "The gap in r²SCAN is typically 20 to 30% too narrow, by our tests."], "structure": {"cell": {"a": 6.666, "b": 8.704, "c": 11.925}, "sites": [["Zr", "8f", 0, 0.2057, 0.0627], ["P", "8f", 0, 0.1068, 0.3533], ["O", "4a", 0, 0, 0], ["O", "8f", 0, 0.0632, 0.6228], ["O", "8f", 0, 0.1383, 0.229], ["O", "16g", 0.1754, 0.1904, 0.415]], "relaxed_in": "r²SCAN", "starting_structure": "a measured one from the Crystallography Open Database"}, "values": {"bulk_modulus_GPa": 161, "shear_modulus_GPa": 65.7, "young_modulus_GPa": 173, "poisson_ratio": 0.32, "elastically_stable": true, "elastic_constants_GPa": {"C11": 275, "C12": 61.0, "C13": 74.6, "C22": 302, "C23": 160, "C33": 301, "C44": 57.2, "C55": 57.5, "C66": 41.4}, "density_g_per_cm3": 3.73, "hydrostatic_bulk_modulus_GPa": 159, "bulk_modulus_bounds_GPa": [159, 163], "shear_modulus_bounds_GPa": [61.3, 70.1], "universal_anisotropy_index": 0.74, "bulk_over_shear_modulus": 2.45, "young_moduli_along_x_y_z_GPa": [254, 216, 209], "linear_compressibilities_along_x_y_z_per_TPa": [2.78, 1.88, 1.64], "longitudinal_sound_speed_km_per_s": 8.16, "transverse_sound_speed_km_per_s": 4.2, "mean_sound_speed_km_per_s": 4.7, "debye_temperature_K": 591, "minimum_lattice_thermal_conductivity_W_per_m_K": 1.6}, "ground_state": {"method": "r²SCAN", "program": "dft", "energy_above_hull_meV_per_atom": 0, "magnetic_order": "none"}, "run_times": {"this_property": ["r²SCAN relaxation in a fixed cell for the elastic constants, 7 runs (26 atoms, 64 k-points): from 11 s (3 steps) to 23 s (6 steps) on 16 vCPUs (AMD EPYC), summing to 2.2 min."]}}